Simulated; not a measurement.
{"formula": "Cu2HgSiSe2S2", "space_group": "Fmm2", "property": "band gap", "method": {"name": "HSE06, without phonons or spin–orbit coupling, but for the values that name the coupling", "program": "dft", "known_error": "In our tests on 80 compounds of Cu or Ag, HSE06 missed the measured gap by 0.35 eV on average, and was usually too narrow."}, "notes": ["The change that spin–orbit coupling makes to the gap is from HSE06 made self-consistent with it."], "values": {"band_gap_eV": 1.32, "gap_type": "direct", "valence_top_at": "Γ", "conduction_bottom_at": "Γ", "least_direct_gap_eV": 1.32, "band_gap_with_spin_orbit_eV": 1.3, "least_direct_gap_with_spin_orbit_eV": 1.3}, "structure": {"cell": {"a": 7.92, "b": 7.961, "c": 10.575}, "sites": [["Cu", "8b", 0.25, 0.25, 0], ["Hg", "4a", 0, 0, 0.2378], ["Si", "4a", 0, 0, 0.727], ["Se", "8c", 0, 0.2195, 0.8681], ["S", "8d", 0.2167, 0, 0.6042]], "relaxed_in": "r²SCAN", "starting_structure": "a calculated one from the Open Quantum Materials Database"}, "ground_state": {"method": "r²SCAN", "program": "dft", "energy_above_hull_meV_per_atom": 23, "band_gap_eV": 0.54, "band_gap_with_spin_orbit_eV": 0.54, "magnetic_order": "none"}, "run_times": {"this_property": ["HSE06 single point with band energies (8 atoms, 5×5×5 k-mesh, bands at 2 k-points): 57 s on 16 vCPUs (AMD EPYC).", "HSE06 single point (8 atoms, 3×3×3 k-mesh): 13 s on 16 vCPUs (Intel Xeon).", "HSE06+SOC single point (8 atoms, 3×3×3 k-mesh): 2.2 min on 16 vCPUs (Intel Xeon).", "Together these used 55 vCPU-minutes."]}}